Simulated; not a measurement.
{"formula": "Sr2FeSnO6", "space_group": "P4/mmm", "property": "Mössbauer parameters", "of": {"nucleus": "119Sn"}, "method": {"name": "r²SCAN", "program": "dft", "known_error": "In our tests its isomer shifts missed 27 measured ones by 0.12 mm/s on average, and its splittings were typically a quarter off, and too large for tin(II)."}, "notes": ["The parameters are for atoms at rest. Velocities are for the γ ray of 23.87 keV. They are calculated without the U, on the structure and in the magnetic order that r²SCAN+U gave. The splitting has the sign of eQVzz, for the excited level's tabulated quadrupole moment Q of −132 mb (Stone, IAEA, INDC(NDS)-0833, 2021).", "The hyperfine field rests on the calculated magnetic order, leaves out its orbital and dipolar parts, and isn't given as a value. At Sb in Pd₂MnSb it was 15% too large (Phys. Rev. C 13, OSTI 7362589).", "The isomer shift is against CaSnO₃ or SnO₂, from the density at the nucleus by a straight line that is fitted to the measured shifts of 27 sites. How well it ranks similar crystals hasn't been tested.", "Spin–orbit coupling is left out, which can move the gradients at and beside Sn. In our tests it moved some heavy elements' by next to nothing, and Bi's in Bi₂Se₃ by over half.", "The gradients are those of the magnetic state, whose order, uneven filling of the orbitals or slight distortion can give a site a gradient or an asymmetry that the structure's symmetry forbids.", "The remaining notes are on the crystal's structure and ground state.", "r²SCAN+U can choose the wrong magnetic order, or give one to a crystal that really has none."], "caution": "The crystal's structure or ground state is in some doubt; see the notes after the results.", "values": {"sites": {"Sn": {"isomer_shift_mm_per_s": 0.05, "quadrupole_splitting_mm_per_s": 0.25, "Vzz_1e21_V_per_m2": -3.0, "asymmetry": 0, "Vzz_axis": "along c (towards a neighbouring O)", "contact_hyperfine_field_T": null}}}, "structure": {"cell": {"a": 5.595, "c": 3.982}, "sites": [["Sr", "2e", 0, 0.5, 0.5], ["Fe", "1a", 0, 0, 0], ["Sn", "1c", 0.5, 0.5, 0], ["O", "1b", 0, 0, 0.5], ["O", "1d", 0.5, 0.5, 0.5], ["O", "4j", 0.2433, 0.2433, 0]], "relaxed_in": "r²SCAN+U (U = 2.5 eV on Fe)", "starting_structure": "a calculated one from the Alexandria database"}, "ground_state": {"method": "r²SCAN+U", "program": "dft", "energy_above_hull_meV_per_atom": 60, "magnetic_order": "ferromagnetic"}, "notes_on_the_results": {"notes": ["At Sn the calculation gives a contact hyperfine field of +56.4 T, counted as positive along the crystal's net spin moment.", "By Löwdin's projections, Sn's valence shell holds 0.71 s and 1.52 p electrons, of which the p orbital along the axis of Vzz holds 0.51 electrons, and the two across it 0.51 each on average. These counts move charge from anions to cations, so they compare only between sites with like neighbours, and to about 0.03 electron. In our tests an imbalance of under 0.2 electron followed the gradient poorly. In a few test crystals an s electron was worth about +3.6 mm/s of shift, and a p electron −0.4.", "The remaining notes are on the crystal's structure and ground state.", "Another structure of this formula, one from the Materials Project in space group Cmmm, lies 19 meV per atom below the crystal.", "The Fe ions lie on a symmetry axis and, by a rough count from the net moment, may have their d level partly filled, and no run started from a Jahn–Teller distortion that alternates from ion to ion. So r²SCAN+U could have missed a gap that needs such a distortion, or an order of the orbitals or charges.", "The electrons with a U may settle in several states, and this is the lowest that a search found in this cell.", "The crystal comes out as a metal with its U, which suits insulators: a U favours moments, and an order of charges or orbitals that would open a gap can be missed."]}, "run_times": {"this_property": ["r²SCAN single point, 3 runs (10 atoms, spin-polarised): from 15 s (72 k-points) to 55 s (686 k-points) on 4 vCPUs (AMD EPYC), summing to 1.8 min.", "r²SCAN single point with electric field gradients, 2 runs (10 atoms, spin-polarised): 28 s (1,408 k-points) and 50 s (3,146 k-points) on 16 vCPUs (AMD EPYC).", "Together these used 28 vCPU-minutes."]}}